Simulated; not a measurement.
{"material": "amorphous Fe₇₃B₁₆Cr₆Si₅", "nominal_atomic_percent": {"B": 16.0, "Cr": 6.0, "Fe": 73.0, "Si": 5.0}, "how_its_cells_were_made": "The learned potential PET-OMat-S 1.0 cooled 4 melts of about 100 atoms (starting temperature 2400 to 2700 K) at 67 to 74 K/ps, with its pressure corrected to DFT's, to 45% of their starting temperature, and then to 300 K in a few ps. VASP, in r²SCAN at one k-point, with collinear spin from a ferromagnetic start, then relaxed each glass's atoms and volume at 0 K. So fast a quench leaves more disorder than a real glass has, and the composition may really crystallise or unmix.", "cell": "Number 1 of 4. One cell's values scatter about the glass's.", "atoms_in_the_cell": {"B": 16, "Cr": 6, "Fe": 73, "Si": 5}, "structure": {"method": "A learned potential's quench, relaxed in r²SCAN by VASP.", "cubic_cell_side_angstrom": 10.315, "positions_angstrom": {"B": [[5.22, 3.01, 9.97], [2.04, 6.86, 1.21], [8.22, 7.89, 4.59], [7.92, 3.65, 6.01], [2.36, 0.31, 3.51], [1.46, 2.46, 8.75], [6.54, 8.29, 8.19], [4.6, 8.69, 4.51], [7.55, 0.93, 9.66], [1.39, 3.99, 9.79], [4.2, 0.07, 7.36], [10.23, 3.01, 1.82], [0.45, 6.21, 1.78], [3.6, 7.45, 8.6], [6.77, 2.49, 5.52], [1.26, 4.49, 4.04]], "Cr": [[9.26, 10.0, 0.41], [1.43, 2.68, 3.19], [1.74, 6.7, 7.78], [1.74, 6.57, 3.48], [1.62, 4.54, 1.51], [3.02, 8.6, 2.67]], "Fe": [[2.55, 7.67, 5.55], [6.86, 0.14, 1.81], [0.99, 5.59, 5.77], [4.17, 7.53, 0.52], [8.11, 8.5, 6.67], [1.05, 1.99, 0.49], [7.37, 2.16, 7.59], [8.58, 5.72, 5.47], [9.61, 4.21, 0.12], [9.08, 9.81, 4.01], [4.59, 9.19, 9.02], [10.25, 2.05, 7.12], [9.88, 3.56, 5.2], [5.29, 2.89, 4.13], [5.5, 6.81, 9.07], [3.01, 1.14, 1.74], [3.33, 4.5, 4.34], [6.7, 9.47, 4.69], [10.22, 7.7, 5.71], [5.61, 1.06, 10.15], [4.07, 5.91, 6.83], [6.7, 9.09, 10.18], [3.3, 3.11, 10.19], [7.1, 1.34, 3.76], [0.84, 1.14, 4.9], [9.37, 2.1, 9.32], [1.82, 3.37, 5.87], [0.62, 0.37, 2.3], [3.1, 0.77, 9.51], [4.96, 8.34, 6.72], [2.49, 9.16, 7.7], [6.48, 6.78, 1.11], [4.72, 0.31, 3.34], [3.15, 9.93, 5.37], [6.42, 10.26, 7.72], [0.4, 8.31, 1.59], [8.42, 2.01, 1.36], [1.05, 9.08, 4.13], [6.03, 4.81, 5.59], [4.8, 1.97, 8.18], [8.24, 7.6, 9.26], [2.08, 8.54, 10.05], [7.0, 6.31, 7.35], [8.35, 0.85, 5.86], [7.56, 6.19, 3.33], [8.02, 8.47, 2.3], [8.86, 6.48, 1.1], [3.67, 5.86, 2.03], [5.58, 8.26, 2.69], [3.7, 3.38, 2.22], [7.58, 4.45, 1.57], [7.16, 3.08, 9.81], [0.85, 0.4, 8.87], [9.79, 4.69, 2.95], [2.5, 1.35, 7.05], [5.44, 4.38, 8.26], [5.6, 5.0, 2.98], [8.79, 0.01, 8.22], [0.44, 4.31, 7.95], [5.33, 1.03, 5.87], [6.31, 7.18, 5.11], [7.65, 3.68, 3.91], [3.0, 5.68, 9.76], [3.25, 1.91, 4.52], [9.73, 7.15, 3.42], [0.05, 8.42, 8.49], [8.4, 4.29, 7.84], [5.91, 2.59, 1.77], [5.25, 4.84, 0.44], [4.24, 6.66, 4.27], [2.79, 3.95, 8.01], [0.55, 6.29, 9.95], [0.38, 9.88, 6.54]], "Si": [[4.47, 9.75, 1.03], [9.38, 1.95, 3.54], [7.39, 5.42, 9.67], [4.26, 3.27, 6.29], [9.53, 6.39, 7.61]]}}, "density": {"method": "The volume that VASP's r²SCAN gave after the learned potential's quench.", "known_error": "Against 31 measured amorphous metals it was 3% high on average, and its root-mean-square error in a change was 9%.", "g_per_cm3": 7.11}}